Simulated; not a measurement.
{"material": "amorphous HfSiO₄ on monolayer MoS₂", "family": "amorphous insulators on monolayer channels", "design": {"channel": "MoS2", "host": "Hf", "guest": "Si", "share": 0.5, "nitrogen": 0}, "what": "one periodic stack of amorphous HfSiO₄ and monolayer MoS₂, with two interfaces", "formula": "Hf20Mo12H8O84S24Si20", "method": "A stack is periodic, with one perfect trigonal prismatic sheet of 12 formula units between the two faces of a film of the insulator. The film was melted and quenched alone by the learned potential PET-MAD, with every mass set to 25 u, and four hydrogens on each face, which extra anions balance (two H₂O in an oxide). Restraints kept it within 21 Å, the anions apart, and each hydrogen on an anion near its face. That potential, with D3's dispersion, laid the sheet on the film and set the stack's height. Then r²SCAN+rVV10 relaxed its atoms for up to about eight steps at Γ, and r²SCAN at one other k-point lined up the sheet and the film's middle by the potentials at their atoms. The insulator's edges are medians over 6 cells of the glass alone, which PET-MAD quenched and r²SCAN relaxed. They are from PBE0 with 1/ε∞ of exact exchange, in one snapshot of PET-MAD's zero-point and 300 K vibrations. The sheet is cut from the 2H crystal, as r²SCAN+rVV10 relaxes that. Its edges are the free sheet's in HSE06, each moved as spin–orbit coupling moves r²SCAN's. The code is our DFT code, but for the crystal, the spin–orbit shifts and the glass's ε∞, which are VASP's.", "check_against_measurements": {"summary": "This method failed its check, against 20 barriers for holes by photoemission on MoS₂ and WS₂ of one or more layers. A change of insulator was 1.31 eV off (root mean square), where 0.5 was allowed and predicting no change gives 1.28. The values were 1.0 eV off, and the worst, one each of TiO₂ and ZnO, 2.5 eV. Three changes of channel on silica were 0.95 eV off, against 0.57. Six conduction edges by internal photoemission were from 0.4 eV too low to 1.4 eV too high. These figures are from before hydrogen was tethered to the anions in the melt. The channel's gap, which the barrier for electrons subtracts, is unchecked, as are the density, the permittivity and the bonds.", "properties": {}}, "caveats": ["The barriers rest on the dipoles of the film's faces, which the potential and the assumed amount of hydrogen set, and the standard errors leave that out. The potential feels no long-range field, and nothing keeps a film unpolarised. So a stack's barriers are for the film's middle, between faces whose own can differ by 2 eV. An insulator that is grown on a sheet may meet it quite differently, and its screening of the sheet's gap isn't included.", "A stack has a gap if r²SCAN gives it over 0.3 eV at its one k-point. The others are averaged in, and the mean is unsound if they are the majority.", "By our own rule, a cell is partly crystallised if its cations' strongest Bragg peak is over half a perfect crystal's. Glassy ones have 0.15 to 0.4 of it, and some lie between.", "The hybrid's gaps of these glasses can miss those of real films by about 2 eV either way. Silica's is 9.9 eV against a measured 8.9 (Afanas'ev and Stesmans, 2000).", "The quick quench leaves defects in some films, such as molecules of water, or silicon with under four anions."], "against_photoemission": "This very pair wasn't compared. In the check's SiO₂ on monolayer MoS₂, the insulator's conduction edge over the channel's valence edge is 1.41 eV above one group's measured value. In the check's SiO₂ on multilayer MoS₂, the insulator's conduction edge over the channel's valence edge is 0.97 eV above one group's measured value. In the check's Hf₀.₆₄Al₀.₃₆O₁.₈₂ on multilayer MoS₂, the barrier for holes is 0.34 eV below one group's measured value. In the check's HfO₂ on multilayer MoS₂, the barrier for holes is 0.19 eV above the median of 2 series of measurements (whose values span 0.2 eV). This design may miss by another amount.", "this_stack": {"electron_barrier_ev": 1.957, "hole_barrier_ev": 3.515, "r2scan_gap_at_one_k_point_ev": 2.139}, "mean_of_all_stacks": {"electron_barrier_ev": 2.387, "hole_barrier_ev": 3.086, "percent_with_a_gap": 100.0}, "partly_crystallised": false, "strongest_bragg_peak_of_the_cations": 0.35, "closest_pair_across_without_hydrogen": {"atoms": "S–O", "angstrom": 3.11}, "hydrogens_on_no_anion": 0, "oxygens_with_two_or_more_hydrogens": 0, "silicons_with_under_four_anions": 0, "quench_ps": 14.1, "structure_from_learned_potential": {"lattice_angstrom": [[11.0, 0.0, 0.0], [-5.5, 9.526, 0.0], [0.0, 0.0, 27.784]], "sites_fractional": [["Mo", 0.15, 0.6631, 0.0525], ["S", 0.8166, 0.3292, 0.9972], ["S", 0.8178, 0.3311, 0.1088], ["Mo", 0.3165, 0.995, 0.0538], ["S", 0.9838, 0.6637, 0.9967], ["S", 0.9839, 0.6628, 0.1087], ["Mo", 0.1517, 0.1625, 0.053], ["S", 0.8177, 0.8301, 0.9973], ["S", 0.8173, 0.829, 0.1091], ["Mo", 0.3175, 0.4963, 0.0525], ["S", 0.983, 0.1618, 0.998], ["S", 0.9851, 0.1641, 0.1089], ["Mo", 0.4837, 0.8287, 0.0531], ["S", 0.1505, 0.4963, 0.9965], ["S", 0.1508, 0.4984, 0.108], ["Mo", 0.4848, 0.3293, 0.0527], ["S", 0.1512, 0.9958, 0.9974], ["S", 0.1502, 0.996, 0.1093], ["Mo", 0.6509, 0.6631, 0.0529], ["S", 0.3182, 0.3291, 0.9968], ["S", 0.3189, 0.3299, 0.1083], ["Mo", 0.817, 0.9952, 0.0535], ["S", 0.4847, 0.6634, 0.9967], ["S", 0.4836, 0.6619, 0.1088], ["Mo", 0.6503, 0.1621, 0.0534], ["S", 0.3174, 0.8303, 0.9975], ["S", 0.3163, 0.828, 0.1092], ["Mo", 0.8175, 0.4971, 0.0527], ["S", 0.4825, 0.1599, 0.998], ["S", 0.484, 0.1632, 0.1094], ["Mo", 0.984, 0.8294, 0.0531], ["S", 0.651, 0.4969, 0.9968], ["S", 0.6512, 0.4969, 0.1086], ["Mo", 0.9844, 0.3306, 0.0529], ["S", 0.651, 0.9959, 0.9976], ["S", 0.6505, 0.9957, 0.1093], ["O", 0.039, 0.247, 0.4518], ["O", 0.3558, 0.8368, 0.7037], ["O", 0.7687, 0.2516, 0.5673], ["Hf", 0.0741, 0.781, 0.5736], ["O", 0.1316, 0.2247, 0.8978], ["Hf", 0.6308, 0.7294, 0.7871], ["O", 0.8465, 0.9936, 0.6321], ["O", 0.3876, 0.2088, 0.5146], ["O", 0.255, 0.3422, 0.2828], ["Hf", 0.9748, 0.8303, 0.7585], ["O", 0.219, 0.4078, 0.1962], ["O", 0.183, 0.3363, 0.8106], ["O", 0.7676, 0.127, 0.4002], ["O", 0.9063, 0.7502, 0.5312], ["O", 0.022, 0.6943, 0.7868], ["O", 0.8305, 0.5412, 0.6912], ["Si", 0.1719, 0.5538, 0.5171], ["O", 0.0154, 0.0811, 0.3341], ["Si", 0.2251, 0.0902, 0.5114], ["Si", 0.7277, 0.1005, 0.5452], ["Hf", 0.2406, 0.1762, 0.3124], ["Si", 0.2355, 0.8481, 0.6752], ["Hf", 0.2185, 0.9137, 0.4165], ["O", 0.5731, 0.8604, 0.4196], ["Si", 0.7839, 0.4046, 0.558], ["O", 0.1179, 0.1269, 0.6672], ["O", 0.7457, 0.64, 0.7563], ["Si", 0.4969, 0.2777, 0.8463], ["O", 0.3614, 0.8645, 0.4388], ["O", 0.112, 0.7284, 0.6412], ["Si", 0.2617, 0.703, 0.2982], ["Si", 0.0364, 0.2303, 0.5092], ["O", 0.2612, 0.4401, 0.7136], ["O", 0.5822, 0.723, 0.8541], ["O", 0.3766, 0.2214, 0.6114], ["Hf", 0.5798, 0.0439, 0.4311], ["O", 0.6935, 0.8034, 0.5058], ["O", 0.3186, 0.9596, 0.631], ["O", 0.1768, 0.0274, 0.4585], ["O", 0.1675, 0.9003, 0.717], ["O", 0.9261, 0.4355, 0.781], ["Si", 0.6939, 0.1889, 0.6834], ["O", 0.6032, 0.7413, 0.7075], ["O", 0.3819, 0.3246, 0.8593], ["Hf", 0.7558, 0.4402, 0.7597], ["O", 0.3691, 0.8271, 0.8843], ["O", 0.8178, 0.4416, 0.501], ["O", 0.1106, 0.0047, 0.7901], ["O", 0.8062, 0.9317, 0.2692], ["O", 0.4463, 0.1117, 0.4069], ["O", 0.4531, 0.5833, 0.241], ["Hf", 0.3565, 0.6677, 0.7267], ["O", 0.9966, 0.9016, 0.6047], ["Hf", 0.8092, 0.8673, 0.5629], ["O", 0.635, 0.08, 0.4978], ["O", 0.2333, 0.5698, 0.4636], ["O", 0.4445, 0.239, 0.3252], ["O", 0.908, 0.5252, 0.5919], ["Hf", 0.9372, 0.1093, 0.4006], ["O", 0.66, 0.0287, 0.6896], ["O", 0.6253, 0.3951, 0.8145], ["O", 0.4979, 0.4849, 0.4966], ["O", 0.8379, 0.8868, 0.7938], ["O", 0.4198, 0.823, 0.2813], ["O", 0.1482, 0.7515, 0.2846], ["O", 0.2122, 0.5568, 0.2707], ["Hf", 0.32, 0.3056, 0.6713], ["O", 0.048, 0.7297, 0.4264], ["Si", 0.8864, 0.9208, 0.3166], ["O", 0.077, 0.3852, 0.5301], ["O", 0.4306, 0.5442, 0.7815], ["O", 0.5862, 0.1745, 0.6392], ["Hf", 0.9834, 0.498, 0.6567], ["O", 0.119, 0.5914, 0.7162], ["Hf", 0.3875, 0.6888, 0.8478], ["Hf", 0.7017, 0.6289, 0.6795], ["O", 0.3826, 0.1547, 0.6938], ["Si", 0.302, 0.5598, 0.6093], ["O", 0.302, 0.6197, 0.5556], ["Si", 0.0712, 0.5821, 0.7728], ["Si", 0.2869, 0.4731, 0.2487], ["O", 0.5572, 0.2532, 0.8968], ["O", 0.4178, 0.1294, 0.8167], ["Si", 0.2936, 0.3976, 0.7672], ["Si", 0.1177, 0.8767, 0.2976], ["O", 0.18, 0.0154, 0.2644], ["Hf", 0.7175, 0.8045, 0.4345], ["O", 0.8809, 0.1076, 0.5326], ["Si", 0.9799, 0.9827, 0.6524], ["O", 0.691, 0.7281, 0.6149], ["O", 0.2944, 0.5063, 0.8837], ["O", 0.8538, 0.2974, 0.6683], ["O", 0.5065, 0.6074, 0.4157], ["O", 0.9086, 0.8547, 0.6926], ["O", 0.3462, 0.4358, 0.606], ["Si", 0.5565, 0.5084, 0.4431], ["Hf", 0.9082, 0.6342, 0.4761], ["O", 0.5268, 0.4548, 0.6794], ["O", 0.1379, 0.1706, 0.5286], ["Hf", 0.3702, 0.692, 0.4162], ["O", 0.2769, 0.6815, 0.3553], ["Si", 0.4234, 0.1248, 0.6411], ["Si", 0.4288, 0.2397, 0.3831], ["O", 0.652, 0.9593, 0.5789], ["O", 0.2023, 0.9561, 0.5428], ["O", 0.6445, 0.4122, 0.5715], ["O", 0.7885, 0.8783, 0.3637], ["O", 0.9498, 0.8176, 0.3051], ["O", 0.658, 0.253, 0.7304], ["O", 0.1454, 0.4883, 0.6298], ["Si", 0.2496, 0.3509, 0.8654], ["Hf", 0.6257, 0.8714, 0.6484], ["O", 0.223, 0.6159, 0.7945], ["Hf", 0.294, 0.0823, 0.7612], ["O", 0.4843, 0.7927, 0.7803], ["O", 0.2697, 0.2147, 0.3852], ["O", 0.5398, 0.3779, 0.4127], ["O", 0.7318, 0.6201, 0.4431], ["O", 0.0931, 0.6493, 0.5211], ["O", 0.3207, 0.274, 0.7494], ["O", 0.1959, 0.947, 0.3485], ["O", 0.4122, 0.6886, 0.6442], ["Hf", 0.4575, 0.3737, 0.5562], ["O", 0.9043, 0.966, 0.4464], ["H", 0.4865, 0.6772, 0.2529], ["H", 0.4282, 0.887, 0.2563], ["H", 0.1445, 0.3119, 0.1965], ["H", 0.826, 0.8991, 0.2398], ["H", 0.6571, 0.296, 0.8996], ["H", 0.8843, 0.9719, 0.8124], ["H", 0.3962, 0.9245, 0.8813], ["H", 0.0759, 0.2462, 0.919]]}, "structure_after_r2scan": {"lattice_angstrom": [[11.0, 0.0, 0.0], [-5.5, 9.526, 0.0], [0.0, 0.0, 27.784]], "sites_fractional": [["Mo", 0.0921, 0.6999, 0.0538], ["S", 0.7589, 0.3673, 0.9975], ["S", 0.7586, 0.3667, 0.1097], ["Mo", 0.2585, 0.0334, 0.0541], ["S", 0.9258, 0.7005, 0.9975], ["S", 0.9254, 0.7, 0.11], ["Mo", 0.0929, 0.2002, 0.054], ["S", 0.7588, 0.8662, 0.9972], ["S", 0.7582, 0.8668, 0.1097], ["Mo", 0.259, 0.5337, 0.0542], ["S", 0.9266, 0.2006, 0.9974], ["S", 0.9245, 0.1994, 0.1095], ["Mo", 0.4255, 0.8667, 0.0534], ["S", 0.0928, 0.5337, 0.9976], ["S", 0.0919, 0.5334, 0.1102], ["Mo", 0.4259, 0.3669, 0.0539], ["S", 0.0923, 0.0332, 0.9978], ["S", 0.0919, 0.0334, 0.1104], ["Mo", 0.5919, 0.6999, 0.0535], ["S", 0.2598, 0.3678, 0.9983], ["S", 0.2598, 0.3665, 0.11], ["Mo", 0.7583, 0.033, 0.0532], ["S", 0.4249, 0.6993, 0.9974], ["S", 0.4261, 0.7011, 0.1099], ["Mo", 0.5918, 0.1997, 0.0535], ["S", 0.2583, 0.8671, 0.9976], ["S", 0.2591, 0.8663, 0.1099], ["Mo", 0.7588, 0.5338, 0.0536], ["S", 0.4241, 0.1996, 0.9977], ["S", 0.426, 0.2001, 0.1101], ["Mo", 0.9255, 0.8669, 0.0539], ["S", 0.5919, 0.5331, 0.9972], ["S", 0.5925, 0.5338, 0.1099], ["Mo", 0.9259, 0.3673, 0.0537], ["S", 0.5914, 0.0331, 0.9969], ["S", 0.5921, 0.0332, 0.1096], ["O", 0.063, 0.2391, 0.452], ["O", 0.3768, 0.8295, 0.7031], ["O", 0.7906, 0.2455, 0.5673], ["Hf", 0.096, 0.7762, 0.5735], ["O", 0.1561, 0.22, 0.8992], ["Hf", 0.6532, 0.7263, 0.7873], ["O", 0.8679, 0.9868, 0.6333], ["O", 0.4125, 0.202, 0.5154], ["O", 0.2504, 0.3007, 0.2722], ["Hf", 0.9975, 0.8263, 0.7588], ["O", 0.0989, 0.3386, 0.2057], ["O", 0.2094, 0.3299, 0.8118], ["O", 0.7918, 0.1198, 0.4009], ["O", 0.9273, 0.7431, 0.5313], ["O", 0.049, 0.6935, 0.7872], ["O", 0.8541, 0.5371, 0.6919], ["Si", 0.1941, 0.5494, 0.5172], ["O", 0.0361, 0.0666, 0.334], ["Si", 0.249, 0.0863, 0.5114], ["Si", 0.751, 0.0945, 0.5452], ["Hf", 0.2564, 0.1533, 0.3081], ["Si", 0.2573, 0.8429, 0.6747], ["Hf", 0.2424, 0.9121, 0.4164], ["O", 0.595, 0.8557, 0.4209], ["Si", 0.8064, 0.3988, 0.5578], ["O", 0.1405, 0.1215, 0.6671], ["O", 0.7683, 0.6351, 0.7568], ["Si", 0.5192, 0.2675, 0.8476], ["O", 0.3836, 0.8613, 0.4387], ["O", 0.1334, 0.7228, 0.641], ["Si", 0.2634, 0.669, 0.2976], ["Si", 0.0601, 0.2254, 0.5095], ["O", 0.2824, 0.4334, 0.7145], ["O", 0.6053, 0.7227, 0.854], ["O", 0.3998, 0.2171, 0.6113], ["Hf", 0.6034, 0.0398, 0.4309], ["O", 0.7137, 0.7955, 0.5066], ["O", 0.3415, 0.9545, 0.6306], ["O", 0.2022, 0.0282, 0.4579], ["O", 0.1894, 0.8946, 0.7164], ["O", 0.9462, 0.432, 0.7819], ["Si", 0.7158, 0.1847, 0.684], ["O", 0.6312, 0.7401, 0.7075], ["O", 0.4072, 0.3179, 0.8619], ["Hf", 0.7756, 0.4356, 0.7611], ["O", 0.3878, 0.8208, 0.8856], ["O", 0.8404, 0.4357, 0.5007], ["O", 0.1334, 0.0031, 0.7887], ["O", 0.83, 0.9251, 0.2694], ["O", 0.4696, 0.1074, 0.4046], ["O", 0.3681, 0.5219, 0.2121], ["Hf", 0.3743, 0.6596, 0.7272], ["O", 0.0199, 0.8975, 0.6045], ["Hf", 0.8305, 0.8603, 0.5633], ["O", 0.659, 0.0735, 0.4975], ["O", 0.2565, 0.567, 0.4637], ["O", 0.4629, 0.2286, 0.3216], ["O", 0.9301, 0.5183, 0.5921], ["Hf", 0.9615, 0.1014, 0.4007], ["O", 0.6802, 0.0238, 0.6903], ["O", 0.6458, 0.3885, 0.8158], ["O", 0.5182, 0.4741, 0.4953], ["O", 0.8604, 0.8844, 0.7931], ["O", 0.4028, 0.7608, 0.2643], ["O", 0.1515, 0.7222, 0.2876], ["O", 0.1976, 0.5078, 0.282], ["Hf", 0.3428, 0.3007, 0.6717], ["O", 0.0718, 0.7294, 0.4276], ["Si", 0.9043, 0.9084, 0.3174], ["O", 0.0989, 0.3805, 0.5298], ["O", 0.4554, 0.5383, 0.781], ["O", 0.6091, 0.1706, 0.6393], ["Hf", 0.0043, 0.4923, 0.6573], ["O", 0.1397, 0.5846, 0.7169], ["Hf", 0.4104, 0.6863, 0.8489], ["Hf", 0.7247, 0.6241, 0.6798], ["O", 0.4047, 0.1491, 0.6935], ["Si", 0.3239, 0.5542, 0.6096], ["O", 0.3234, 0.6148, 0.5559], ["Si", 0.0927, 0.5769, 0.7737], ["Si", 0.23, 0.4161, 0.2429], ["O", 0.5782, 0.2248, 0.8944], ["O", 0.4388, 0.123, 0.8163], ["Si", 0.3175, 0.3915, 0.7679], ["Si", 0.1275, 0.8525, 0.2986], ["O", 0.1908, 0.986, 0.2629], ["Hf", 0.7375, 0.7977, 0.4355], ["O", 0.9047, 0.1023, 0.5329], ["Si", 0.0026, 0.9771, 0.6527], ["O", 0.7134, 0.7215, 0.615], ["O", 0.3209, 0.5026, 0.8836], ["O", 0.8761, 0.2921, 0.6688], ["O", 0.5266, 0.6026, 0.4161], ["O", 0.9331, 0.848, 0.6925], ["O", 0.3689, 0.4311, 0.6059], ["Si", 0.5766, 0.5012, 0.4416], ["Hf", 0.9297, 0.6286, 0.4761], ["O", 0.5497, 0.4502, 0.6798], ["O", 0.1636, 0.1681, 0.5292], ["Hf", 0.3932, 0.6894, 0.4162], ["O", 0.3073, 0.682, 0.3541], ["Si", 0.4461, 0.12, 0.6408], ["Si", 0.448, 0.2322, 0.3796], ["O", 0.6756, 0.9537, 0.579], ["O", 0.2233, 0.9497, 0.5419], ["O", 0.6672, 0.4075, 0.5712], ["O", 0.8073, 0.8709, 0.3646], ["O", 0.9616, 0.7992, 0.3077], ["O", 0.6794, 0.2495, 0.7307], ["O", 0.1675, 0.4832, 0.6305], ["Si", 0.2754, 0.3455, 0.8669], ["Hf", 0.6481, 0.8672, 0.6491], ["O", 0.2441, 0.6087, 0.7952], ["Hf", 0.317, 0.0762, 0.7611], ["O", 0.5033, 0.7847, 0.7801], ["O", 0.2867, 0.2008, 0.3813], ["O", 0.5563, 0.3733, 0.4088], ["O", 0.7521, 0.6124, 0.443], ["O", 0.1139, 0.6434, 0.5213], ["O", 0.3444, 0.2684, 0.7492], ["O", 0.2137, 0.9323, 0.3475], ["O", 0.4345, 0.682, 0.6446], ["Hf", 0.4798, 0.3683, 0.556], ["O", 0.9253, 0.9583, 0.4472], ["H", 0.4162, 0.6174, 0.2235], ["H", 0.4261, 0.8542, 0.2556], ["H", 0.0208, 0.2488, 0.2144], ["H", 0.8333, 0.8783, 0.2407], ["H", 0.6391, 0.2943, 0.9173], ["H", 0.9067, 0.97, 0.8115], ["H", 0.427, 0.919, 0.8924], ["H", 0.0867, 0.2354, 0.9146]]}, "definitions": "The barrier for holes is the channel's valence edge less the insulator's, and that for electrons is the insulator's conduction edge less the channel's. By our own rule, the glass's valence edge passes over one filled level for every 20 anions, which in oxides usually puts it 0.2 to 0.7 eV under the highest, and with nitrogen can put it further. Its conduction edge passes over up to as many empty levels that are spread over fewer than ten atoms.", "run_times": ["r²SCAN and HSE06 on the channel in our DFT code, 2 runs (3 to 12 atoms): 8 to 30 s each on 16 vCPUs (AMD EPYC, Intel Xeon).", "melt, quench and vibrations of the glass with PET-MAD, 6 runs (108 atoms): 848 to 2,033 s each on 4 vCPUs (AMD EPYC, Intel Xeon).", "r²SCAN relaxation of the glass in our DFT code, 6 runs (108 atoms): 125 to 521 s each on 16 vCPUs (AMD EPYC, Intel Xeon).", "levels of the glass in our DFT code, once with HSE06 and twice with dielectric-dependent PBE0, 6 runs (108 atoms): 339 to 556 s each on 16 vCPUs (AMD EPYC).", "melt and quench of the film with PET-MAD, 16 runs (132 atoms): 2,265 to 6,632 s each on 4 vCPUs (AMD EPYC).", "relaxation of the sheet on the film with PET-MAD and D3, 16 runs (168 atoms): 445 to 713 s each on 4 vCPUs (AMD EPYC).", "r²SCAN+rVV10 relaxation of the stack in our DFT code, 16 runs (168 atoms): 83 to 135 s each on 16 vCPUs (AMD EPYC, Intel Xeon)."]}